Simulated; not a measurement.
{"formula": "B2S2O9", "space_group": "C2", "property": "a calculation that gave no result", "of": {"calculation": "a search for hops in a learned potential", "settings": {"ion": "O", "by": "interstitial"}}, "method": {"name": "a search for hops in a learned potential, for the crystal as relaxed in r²SCAN+rVV10", "program": "UPET 0.3.1, and the DFT code"}, "notes": ["The remaining notes are on the crystal's structure and ground state.", "The gap in r²SCAN+rVV10 is typically 20 to 30% too narrow, by our tests."], "structure": {"cell": {"a": 7.769, "b": 4.151, "c": 8.459, "beta": 95.16}, "sites": [["B", "4c", 0.0019, 0, 0.8536], ["S", "4c", 0.1679, 0.4986, 0.7291], ["O", "2a", 0, 0.8552, 0], ["O", "4c", 0.0361, 0.7659, 0.7253], ["O", "4c", 0.1321, 0.2671, 0.8615], ["O", "4c", 0.166, 0.1614, 0.208], ["O", "4c", 0.1685, 0.3501, 0.5798]], "relaxed_in": "r²SCAN+rVV10", "starting_structure": "a calculated one from the Materials Project"}, "ground_state": {"method": "r²SCAN+rVV10", "program": "dft", "energy_above_hull_meV_per_atom": 0, "magnetic_order": "none"}, "notes_on_the_results": {"notes": ["No barrier is given for interstitial O, since the search in the learned potential failed to reach the saddle of a hop that may decide the barrier, and a second search, in PET-OMat, gave no sound path either. So DFT had no sound path to calculate. The search ran in the learned potential PET-MAD, in a supercell of 52 atoms that repeats every 8.3 Å, with the crystal's lattice held. The interstitial and its saddles were then relaxed again in a cell of 312 atoms (15.5 Å), whose energies are given. The potential has no notion of charge. The interstitial can rest in several forms. The lowest turned up only along one of the paths, and is at (0.08, 0.82, 0.05), with 1 B at 1.40 Å and 1 O at 1.44 Å. Form A, which is 0.22 eV higher, is a pair of O atoms 2.27 Å apart that share one O5 site. Form B, which is 0.35 eV higher, is at (0.90, 0.92, 0.04), with 1 B at 1.39 Å and 1 O at 1.42 Å. Form C, which is 0.34 eV higher, is a pair of O atoms 1.43 Å apart that share one O2 site. Form D, which is 0.46 eV higher, is at (0.32, 0.59, 0.12), with 1 B at 1.46 Å and 1 O at 1.42 Å. Energies are counted from the interstitial's lowest form. The interstitial's lowest hops are one from form B to form B, in which 2 atoms move together, by 0.89 and 0.89 Å, with its saddle at 0.50 eV; one from form A to form D, in which 3 atoms move together, by 1.30, 0.97 and 0.84 Å, at 1.41 eV; one from form C to form C, in which 4 atoms move, but not in step, by 2.46, 2.14, 0.85 and 0.81 Å, at 1.68 eV; one from form C to form C, in which 4 atoms move, but not in step, by 1.92, 1.92, 0.81 and 0.81 Å, at 1.96 eV; one from form C to form C, in which 4 atoms move, but not in step, by 2.46, 2.14, 0.81 and 0.81 Å, at 2.91 eV. Of 40 candidate hops, 6 were followed to a saddle, and 1 of those proved to be several hops in a row. As the potential relaxes them, without DFT, the hops that it followed to a saddle cross the crystal along ⟨110⟩ at 1.68 eV, which is at best an upper limit. That figure doesn't count as a value. Halfway along, and roughly relaxed by the potential in the smaller cell, 2 hops whose saddles weren't reached lie at 0.49 eV and 0.84 eV. The search broke down there, so that is no result. One of their bands had its highest image at 2.96 eV when given up, which is no result either. The search was then repeated with PET-OMat as the potential. As the potential relaxes them, without DFT, the hops that it followed to a saddle cross the crystal along b at 1.69 eV, which is at best an upper limit. That figure doesn't count as a value. Halfway along, and roughly relaxed by the potential in the smaller cell, 3 hops whose saddles weren't reached lie at 0.73 eV, 0.91 eV and 1.88 eV. The search broke down there, so that is no result. Every barrier, place, length and energy here, but the perfect crystal's, comes from structures that the learned potential relaxed and DFT didn't. Fixed settings of the search for hops, unless a run says otherwise: BFGS relaxes the defect's forms to 0.015 eV/Å or for 150 steps, whichever comes first. Each hop is first relaxed halfway along, in up to 5 of the roomiest ways past the atoms in between. Only hops that may bear on a barrier, and a few more, get a band, by one of those ways. Another way gets one only if its middle lies below that band's top, so a lower way can be missed. A band starts with 5 to 9 images between its ends, and has springs of 1 eV/Å² and the improved tangent. FIRE moves it to 0.3 eV/Å or for 25 steps, and then, with its top image climbing and looser limits for the others, to 0.04 eV/Å or for 80 steps. A band that passes a resting place is split there. A top image that hasn't settled is then moved on its own, by BFGS. A hop is given up if its ends relax to other places, if over 0.12 eV/Å is left on its top image, or if an atom jumps over 2.2 Å between images. In a larger cell BFGS relaxes each form and saddle to 0.01 eV/Å or for 110 steps, with a saddle kept from moving along its unstable mode, or along its band if none is found. It counts as lost there if its fastest atom's distance to one of its 4 nearest neighbours changes by over 0.3 Å. Any band still running 120 minutes into the search is stopped, and so is any relaxation at 180 minutes. Fixed settings of the denser bands in PET-MAD: up to 12 hops that still have no saddle, and may decide the easiest path or the barrier that was asked for, get such bands from two starts, and keep the lower. Those have 7 to 35 images between their ends, whatever number the run has set, and springs of 5 eV/Å². FIRE moves them whole for up to 250 steps, and only then do their top images climb, by BFGS. They are given up 220 minutes into the search, and in this potential the search's other two limits on time are 180 minutes longer than usual. Within one search, any second potential only recalculates the energies, with no atom moved, and its figures aren't given here."]}, "run_times": {"this_calculation": ["The learned potential PET-MAD, relaxations and nudged elastic bands for an interstitial's hops, then single points of the smaller cell in PET-OMat (53 atoms, at least 6 paths, minima and saddles relaxed again with 313 atoms): 4.0 h on 16 vCPUs (AMD EPYC).", "The learned potential PET-OMat, relaxations and nudged elastic bands for an interstitial's hops, then single points of the smaller cell in PET-MAD (53 atoms, at least 14 paths, minima and saddles relaxed again with 313 atoms): 4.1 h on 16 vCPUs (AMD EPYC).", "Together these used 130 vCPU-hours."]}}